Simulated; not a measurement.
{"series": "Capture at the levels of Ga_Si–v_Si in 4H-SiC", "what_changes": "the charge", "about": "These values are gathered from the members' own records, and the series may have further members that aren't given here. A pair of members is compared in the methods that have both. The methods disagree on it if two put it in opposite orders, each by more than any stated margin, and it's otherwise too close to tell if one is within that margin. Signs are counted likewise. A percentage is null where the mean size is within the margin. Agreement between methods doesn't show that they're right.", "quantities": [{"quantity": "the level above the valence band, in eV", "methods_and_checks": ["DFT, in supercells of 120 to 224 sites, with the screened hybrid HSE06, r²SCAN with 1/ε∞ of exact exchange (DD-r²SCAN), the middle-range hybrid HISS and plain r²SCAN. Each has its own band edges and its own curves, along the line between the two charges' minima. A small v is a vacancy. HSE06's levels passed their lab check, missing 55 measured ones, mostly in Si, Ge and GaN, by 0.13 eV on average (10% of the gap), while HISS's and r²SCAN's failed it. HSE06's differences within a host missed by 0.14 eV, nearly their own mean size, its only three in oxides were about 0.4 eV too shallow, and no gate oxide or silicon nitride was checked."], "members": [{"member": "(0/-1)", "note": "It lies on the hexagonal site of Si and the hexagonal site of Si. Its own record has further notes. The search for starts, in HSE06 or r²SCAN, met a state well under its own lowest Ga_Si–v_Si(0), at this charge or another, in which the host had rearranged further or another defect had formed. That state wasn't taken as a start. The search for starts, in HSE06 or r²SCAN, met a state well under its own lowest Ga_Si–v_Si(-1), at this charge or another, in which the host had rearranged further or another defect had formed. That state wasn't taken as a start.", "HSE06": 0.74, "DD-r²SCAN": 0.76, "HISS": 0.84, "r²SCAN": 0.45}, {"member": "(-1/-2)", "note": "It lies on the hexagonal site of Si and the hexagonal site of Si. Its own record has further notes. The search for starts, in HSE06 or r²SCAN, met a state well under its own lowest Ga_Si–v_Si(-1), at this charge or another, in which the host had rearranged further or another defect had formed. That state wasn't taken as a start.", "HSE06": 1.74, "DD-r²SCAN": 1.93, "HISS": 2.21, "r²SCAN": 1.36}, {"member": "(-2/-3)", "note": "It lies on the hexagonal site of Si and the quasi-cubic site of Si. Its own record has further notes.", "HSE06": 2.66, "DD-r²SCAN": 2.83, "HISS": 3.01, "r²SCAN": 2.28}], "agreement": {"margin": 0.03, "all methods": {"on_each_member's_sign": {"agree": 3, "disagree": 0}, "on_each_pair's_order": {"agree": 3, "disagree": 0}}, "DD-r²SCAN against HSE06": {"on_each_member's_sign": {"agree": 3, "disagree": 0}, "on_each_pair's_order": {"agree": 3, "disagree": 0}, "mean_difference": 0.127, "mean_absolute_difference_as_percent_of_the_mean_size": 7.4, "mean_absolute_difference_in_changes_between_members_as_percent_of_their_mean_size": 8.9}, "HISS against HSE06": {"on_each_member's_sign": {"agree": 3, "disagree": 0}, "on_each_pair's_order": {"agree": 3, "disagree": 0}, "mean_difference": 0.307, "mean_absolute_difference_as_percent_of_the_mean_size": 17.9, "mean_absolute_difference_in_changes_between_members_as_percent_of_their_mean_size": 19.3}, "r²SCAN against HSE06": {"on_each_member's_sign": {"agree": 3, "disagree": 0}, "on_each_pair's_order": {"agree": 3, "disagree": 0}, "mean_difference": -0.35, "mean_absolute_difference_as_percent_of_the_mean_size": 20.4, "mean_absolute_difference_in_changes_between_members_as_percent_of_their_mean_size": 4.7}}}, {"quantity": "the mean of the two charges' relaxation energies, in eV", "methods_and_checks": ["DFT, in supercells of 120 to 224 sites, with the screened hybrid HSE06, r²SCAN with 1/ε∞ of exact exchange (DD-r²SCAN), the middle-range hybrid HISS and plain r²SCAN. Each has its own band edges and its own curves, along the line between the two charges' minima. A small v is a vacancy. These missed their lab check: 20 in HSE06, mostly in GaN, were too large by 0.17 eV on average (53% of their mean), as an offset and not a factor, though changes within a host were good to 28%."], "members": [{"member": "(0/-1)", "note": "It lies on the hexagonal site of Si and the hexagonal site of Si. Its own record has further notes.", "HSE06": 0.3, "HISS": 0.38, "r²SCAN": 0.22}, {"member": "(-1/-2)", "note": "It lies on the hexagonal site of Si and the hexagonal site of Si. Its own record has further notes.", "HSE06": 0.23, "DD-r²SCAN": 0.24, "HISS": 0.26, "r²SCAN": 0.21}, {"member": "(-2/-3)", "note": "It lies on the hexagonal site of Si and the quasi-cubic site of Si. Its own record has further notes.", "HSE06": 0.33, "DD-r²SCAN": 0.35, "HISS": 0.4}]}, {"quantity": "the classical barrier to capturing an electron, in eV, where the level is in the gap and the curves give one under 2.5", "methods_and_checks": ["DFT, in supercells of 120 to 224 sites, with the screened hybrid HSE06, r²SCAN with 1/ε∞ of exact exchange (DD-r²SCAN), the middle-range hybrid HISS and plain r²SCAN. Each has its own band edges and its own curves, along the line between the two charges' minima. A small v is a vacancy. These missed their lab check: half of 16 in HSE06 were 0.12 to 2.3 eV where the measured activation energy is under 0.09, so a high one doesn't show that the real capture is slow."], "members": [{"member": "(0/-1)", "note": "It lies on the hexagonal site of Si and the hexagonal site of Si. Its own record has further notes. HSE06's is over 2.5."}, {"member": "(-1/-2)", "note": "It lies on the hexagonal site of Si and the hexagonal site of Si. Its own record has further notes."}, {"member": "(-2/-3)", "note": "It lies on the hexagonal site of Si and the quasi-cubic site of Si. Its own record has further notes. HSE06's, DD-r²SCAN's, HISS's and r²SCAN's rest on an extended curve.", "HSE06": 0.02, "DD-r²SCAN": 0.09, "HISS": 0.04, "r²SCAN": 0.0}]}, {"quantity": "the classical barrier to capturing a hole, in eV, where the level is in the gap and the curves give one under 2.5", "methods_and_checks": ["DFT, in supercells of 120 to 224 sites, with the screened hybrid HSE06, r²SCAN with 1/ε∞ of exact exchange (DD-r²SCAN), the middle-range hybrid HISS and plain r²SCAN. Each has its own band edges and its own curves, along the line between the two charges' minima. A small v is a vacancy. These missed their lab check: half of 16 in HSE06 were 0.12 to 2.3 eV where the measured activation energy is under 0.09, so a high one doesn't show that the real capture is slow."], "members": [{"member": "(0/-1)", "note": "It lies on the hexagonal site of Si and the hexagonal site of Si. Its own record has further notes.", "r²SCAN": 0.09}, {"member": "(-1/-2)", "note": "It lies on the hexagonal site of Si and the hexagonal site of Si. Its own record has further notes. HSE06's is over 2.5."}, {"member": "(-2/-3)", "note": "It lies on the hexagonal site of Si and the quasi-cubic site of Si. Its own record has further notes. HSE06's is over 2.5."}]}]}